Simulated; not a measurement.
{"formula": "Cu(SCN)2", "space_group": "P-1", "property": "refractive index and optical absorption", "method": {"name": "r²SCAN+rVV10 by independent particles, moved to HSE06's gap, without excitons, local fields, phonons or spin–orbit coupling", "program": "dft", "known_error": "We have no test on magnets, and in our tests on 54 other crystals with direct gaps over 1.2 eV, it missed the refractive index measured below the gap by 3% on average."}, "notes": ["The onsets share the error of HSE06's gap. In our tests on 44 magnetic insulators of 3d metals, HSE06 missed the measured gap, mostly an edge of absorption, by 0.7 eV on average, and was usually too wide.", "The remaining notes are on the crystal's structure and ground state.", "Without a U, the gap in r²SCAN+rVV10 of a compound with moments on an open d shell can be several times too narrow.", "r²SCAN+rVV10 can choose the wrong magnetic order, or give one to a crystal that really has none."], "caution": "Some of these results are doubtful; see the notes after them.", "structure": {"cell": {"a": 3.829, "b": 5.47, "c": 6.006, "alpha": 79.43, "beta": 85.27, "gamma": 71.05}, "sites": [["Cu", "1a", 0, 0, 0], ["C", "2i", 0.2268, 0.5131, 0.7868], ["N", "2i", 0.1621, 0.7196, 0.8379], ["S", "2i", 0.3232, 0.225, 0.7145]], "relaxed_in": "r²SCAN+rVV10", "starting_structure": "a measured one from the Crystallography Open Database"}, "values": {"refractive_index_at_long_wavelengths": 2.24, "electronic_permittivity": 5.02, "refractive_index_at_589_nm": 2.73, "refractive_index_at_589_nm_by_polarisation": {"at 45° from c": 1.81, "at 46° from c": 2.16, "at 6° from b": 3.79}, "birefringence_at_long_wavelengths": 1.093, "birefringence_at_589_nm": 1.986, "abbe_number": null, "onset_of_direct_absorption_at_1_per_μm_eV": 2.29, "onset_above_band_gap_eV": 0.02, "onset_of_direct_absorption_at_10_per_μm_eV": 2.34, "direct_absorption_at_589_nm_per_μm": 0, "efficiency_of_an_ideal_solar_cell_0.5_μm_thick_by_direct_absorption_percent": 16.5}, "measured": ["The measured optical gap is 1.3 ± 0.1 eV, at an unstated temperature, by diffuse reflectance, on a powder, taken here to be of the form with space group P-1 (Cliffe et al., arXiv:1710.04889, 2017).", "A measured optical gap includes the effect of vibrations, which usually narrow it, by as much as 1 eV in the widest gaps. The exciton's binding lowers it too, and only some calculations include that. It can lie above a calculated one where the gap is indirect or forbidden, or where it is read from a Tauc plot, which depends on the kind of transition that is assumed."], "ground_state": {"method": "r²SCAN+rVV10", "program": "dft", "energy_above_hull_meV_per_atom": 341, "magnetic_order": "antiferromagnetic"}, "notes_on_the_results": {"notes": ["Every transition is moved up by 1.36 eV, which makes the least direct gap 2.27 eV, as in HSE06. That is also its band gap.", "The transition across r²SCAN+rVV10's least direct gap is forbidden or nearly so: its Kane energy 2|p|²/m is under 0.01 eV. The first transition at that point whose mean Kane energy is 1 eV or more lies 2.96 eV higher. But absorption is strong just above that gap, so the transition across the least direct gap doesn't describe the edge.", "Some polarisation reaches 1 per μm at 2.29 eV, and at 2.62 eV all of them do, a spread of 0.34 eV.", "Up to 9 eV, the mean ε₂, smoothed, has peaks of 8.0 at 2.5 eV, 2.5 at 3.4 eV and 8.0 at 6.7 eV.", "The mean index doesn't rise from 656 nm to 486, where it is 2.53 and 1.68, so it has no Abbe number.", "Sunlight (AM1.5G) offers 9.4 mA/cm² above the band gap of 2.27 eV, of which a film 500 nm thick on a mirror, with no reflection at its front, absorbs 9.1. With only the radiative loss of a perfect absorber with that gap, a film's efficiency would be 16.5%. That is as uncertain as the absorption near the edge.", "The shift exceeds the gap that it corrects, so the strength of the absorption near the edge is uncertain. Where that absorption is strong, the index is uncertain too, even at long wavelengths. In a magnet one shift for all transitions is crude, and those within an ion's own shell, which colour many such crystals, are missing. Local fields would lower the index and the absorption most for light polarised perpendicular to its chains."]}, "run_times": {"this_property": ["HSE06 single point with band energies (14 atoms, 36 k-points, bands at 3 k-points, spin-polarised): 5.2 min on 16 vCPUs (Intel Xeon).", "r²SCAN+rVV10 single point with independent-particle optics, 2 runs (14 atoms, 175 k-points, spin-polarised): 37 s (1 k-point for the optics, 20 empty bands) and 7.7 min (48 empty bands) on 16 vCPUs.", "Together these used 3.6 vCPU-hours."]}}